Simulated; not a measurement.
{"formula": "YB6", "space_group": "Pm-3m", "property": "dilute substitutional solute", "of": {"solute": "Cr"}, "method": {"name": "r²SCAN supercell, relaxed in a fixed cell and corrected for its strain", "program": "dft", "known_error": "In pure non-magnetic metals, plain r²SCAN missed 22 measured heats of solution by 0.13 eV on average and up to 0.5, 32 changes of volume by 0.6 Å³ and up to 3.8, with transition metals' the worst, and 18 bindings with a vacancy by 0.07 eV and up to 0.2, and all three heats at saturation were 0.3 to 0.7 eV too high; no compound was checked."}, "notes": ["One atom of Cr took the place of one of Y or B in a supercell of 84 atoms that repeats every 10.0 Å, and the atoms were relaxed in the fixed cell. Each of two unlike sites was calculated."], "caution": "Some of these results are doubtful; see the notes after them.", "structure": {"cell": {"a": 4.089}, "sites": [["Y", "1a", 0, 0, 0], ["B", "6f", 0.1989, 0.5, 0.5]], "relaxed_in": "r²SCAN", "starting_structure": "a calculated one from the Materials Project"}, "values": {"replaces": "Y", "heat_of_solution_from_its_element_eV": 0.56, "chemical_potential_of_the_replaced_atom_for_that_heat_from_its_element_eV": -3.23, "heat_of_solution_at_saturation_eV": 1.84, "change_of_volume_Å3_per_solute_atom": 3.0, "solute_moment_μB": 3.7}, "ground_state": {"method": "r²SCAN", "program": "dft", "energy_above_hull_meV_per_atom": 13, "magnetic_order": "none"}, "notes_on_the_results": {"notes": ["Its heat of solution on Y is 0.56 eV, counted from antiferromagnetic bcc Cr (space group Im-3m). That is for the growth of the host that favours the solute most, with a chemical potential, counted from the element at 0 K, of −3.23 eV for Y, in equilibrium with solid YB₄ from the Materials Project and solid YB₁₂ from the Materials Project. The heat would be 4.27 eV on B, in the growth that favours each. At saturation the heat on Y is 1.84 eV, with chemical potentials, counted from the elements at 0 K, of −1.28 eV for Cr and −3.23 eV for Y, in equilibrium with solid YB₄ from the Materials Project and solid CrB₄ from the Materials Project. The higher the heat at saturation, the less dissolves. r²SCAN puts the magnetic metal Cr too low in energy beside many of its compounds, so a heat that is counted from it may be some tenths of an eV too high, above all where the solute loses its moment.", "With the Cr on Y, relaxing moves the nearest atoms: 24 B by under 0.01 Å on average. The Cr ends 0.93 Å off the site, and as nearest neighbours has 12 B at 2.47 to 2.90 Å. By the cell's stress and the host's bulk modulus, each atom of Cr would swell the crystal by 3.0 Å³, or 30% of a mean atom's volume. The Cr has a moment of 3.73 μB. A real solute's may fluctuate or be screened, which this calculation can't show, and its size and heat depend on it. The cell has a net moment of 4.49 μB, along the solute's.", "On B the Cr would change the volume by +10.6 Å³, ends 0.91 Å off the site, has a moment of 0.73 μB, and has 6 B at 1.90 to 2.20 Å.", "No site between the atoms was calculated. Each cell was relaxed again after the Cr had been pushed 0.3 Å off its place, so that no symmetry could hold it. That lowered the cell's energy by 0.32 eV for the lone Cr on Y, and the results above are for that form. A lower form may still have been missed. Zero-point motion and the entropy of vibrations are left out."]}, "run_times": {"this_property": ["Choice of a supercell: 4 s on 16 vCPUs (AMD EPYC).", "r²SCAN single point (7 atoms, 2,304 k-points): 11 s on 4 vCPUs (AMD EPYC).", "r²SCAN single point, 2 runs (7 atoms, 2,304 k-points): 24 s each on 4 vCPUs (AMD EPYC).", "r²SCAN single point, 6 runs (84 atoms, spin-polarised): from 31 s (3×3×3 k-mesh) to 6.9 min (192 k-points) on 16 vCPUs (AMD EPYC), summing to 17 min.", "r²SCAN relaxation in a fixed cell, 9 runs (84 atoms, 3×3×3 k-mesh): from 15 s (4 steps) to 2.3 min (spin-polarised, 7 steps) on 16 vCPUs (AMD EPYC), summing to 10 min.", "Together these used 7.3 vCPU-hours.", "Its runs, timed or not, include those on the perfect crystal, but not any shared ones behind its elements' energies and its competing phases."]}}